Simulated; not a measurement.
{"series": "N at one Si vacancy (at Si146, a vacancy of Si) in a stack of SiO₂ on the polar faces of 4H-SiC, by the number of passivating atoms", "what_changes": "the number of passivating atoms", "about": "These values are gathered from the members' own records, and the series may have further members that aren't given here. A pair of members is compared in the methods that have both. The methods disagree on it if two put it in opposite orders, each by more than any stated margin, and it's otherwise too close to tell if one is within that margin. Signs are counted likewise. A percentage is null where the mean size is within the margin. Agreement between methods doesn't show that they're right.", "quantities": [{"quantity": "the energy that passivation takes up, in eV, with atoms exchanged with their elements and the Fermi level at mid-gap in 4H-SiC", "methods_and_checks": ["Plane-wave PAW DFT, with waves that fade out about a cutoff of 510 eV and end at 561, the one k-point (¼, ¼, ¼) and 0.01 eV of Gaussian smearing. The meta-GGA r²SCAN and the screened hybrid HSE06 each relaxed all the atoms, at a fixed lattice. The learned potential PET-MAD proposed the forms. Each defect is in its lowest held charge, and a group such as OH is whole unless a note says otherwise. A layer's band edges are calculated apart, in the same functional on a k-mesh, and lined up by the potential at its inner atoms. They are the bulk material's, and lack a thin layer's confinement, though a monolayer's are those of the lone sheet. A crystal's have r²SCAN's shift from spin–orbit coupling, which nothing else has, and a glass's lie in the tails of its bands. Against 10 measured activation energies of H₂'s reaction with dangling bonds and of the H's loss, with zero-point terms, HSE06 was 0.35 eV off on average (16% of their size). That missed our marks, but beat predicting no change between like cases. The others' mean misses were: HISS 0.36 eV (17%), r²SCAN 0.39 eV (18%). At the Si and Ge of a channel, its barriers counted from H₂ in the gas were on average 0.33 eV too low (21%), and its energies to free an H atom 0.48 eV too high (18%). Some of the measured barriers count from H₂ dissolved in the oxide, which could move that first error by 0.1 eV (6%) either way. Those are all in Si, SiGe, SiC or SiO₂, and no other material's, passivant's or step's energy was checked. r²SCAN's anharmonic X–H stretches were on average 2.6% from 12 measured ones, some of them on free surfaces. That failed our check, as it did no better between like cases than predicting no change. Against 10 measured levels of dangling bonds at Si and SiC under SiO₂, HSE06 was 0.58 eV off on average (28% of the gap). That failed our check, as it did no better between like cases than predicting no change. On Si its +1/0 levels were on average 0.31 eV too low (28%), and its 0/−1 levels 0.13 eV too high (12%). On SiC those of a C adatom over a second-layer C, which may not be the measured centre, were 2.01 eV too high (62%). On the hollow site, which was tried afterwards, its +1/0 level was 0.43 eV too low (13%), and its 0/−1 level 0.92 eV too high (28%). Against 46 measured levels of main-group defects in bulk crystals, placed in the middle of such stacks' channels, HSE06 gave a value for 43, and was 0.13 eV off on average (7% of the gap). That missed our marks, but beat predicting no change between like cases. Against 24 measured levels of transition metals placed likewise, HSE06 was 0.18 eV off on average (13% of the gap). That passed our check. Against 9 measured levels in insulators, which are less surely assigned, HSE06 gave a value for 7, and was 0.54 eV off on average (8% of the insulator's calculated gap), mostly too low. That missed our marks, but beat predicting no change between like cases. Against 36 measured valence offsets at insulators, HSE06 was 0.73 eV off on average (36% of their size), mostly too low. That missed our marks, but beat predicting no change between like cases. HSE06's isotropic hyperfine couplings were a median of 22% from 9 measured ones. That missed our marks, but beat predicting no change between like cases. For SiO₂ on the polar faces of 4H-SiC, the HSE06 barrier for holes from 4H-SiC into amorphous SiO₂, at its (0001) face, is 0.64 eV (23%) under the median of 4 laboratories' measurements, which span 1.1 eV. For SiO₂ on the polar faces of 4H-SiC, the HSE06 barrier for electrons from the valence edge of 4H-SiC into amorphous SiO₂, at its (0001) face, is 0.72 eV (12%) under one laboratory's measurement."], "members": [{"member": "N in place of C beside it", "note": "At mid-gap HSE06 has the charge +1 when bare, and −1 with the passivant. Bare: In HSE06's charge +2, +1 and 0 a neighbouring C has moved into the vacant site and left its own, which makes another defect. So a level between such a charge and another joins two different defects. Bare: In charge 0 the atoms ended in different forms in HSE06 and r²SCAN, so part of their difference is one of structure. With the passivant: In HSE06's charge +3, +2 and +1 a neighbouring C has moved into the vacant site and left its own, which makes another defect. So a level between such a charge and another joins two different defects. With the passivant: In HSE06 these atoms have left their sites in the clean stack, by up to 3.1 Å: in charge +2 and +1, C161. The energies and levels of such a charge include that rearrangement. With the passivant: In HSE06's charge +3, +2 and +1 the defect's rebonding has left Si174 short of a bond, about 3 Å away and 0.5 Å into the 4H-SiC from interface 1, the Si face, (0001), of 4H-SiC under SiO₂. In HSE06's charge +2 and +1 the defect's rebonding has left Si177 short of a bond, about 3 Å away and 0.6 Å into the 4H-SiC from interface 1, the Si face, (0001), of 4H-SiC under SiO₂. A carrier on such an atom counts as staying at the defect, but the place given and the model of the images don't follow it there. ", "HSE06": -2.42, "HISS": -2.84, "r²SCAN": -3.01}, {"member": "2 N in place of 2 C beside it", "note": "At mid-gap HSE06 has the charge +1 when bare, and −1 with the passivant. Bare: In HSE06's charge +2, +1 and 0 a neighbouring C has moved into the vacant site and left its own, which makes another defect. So a level between such a charge and another joins two different defects. Bare: In charge 0 the atoms ended in different forms in HSE06 and r²SCAN, so part of their difference is one of structure.", "HSE06": -5.62, "HISS": -6.22, "r²SCAN": -6.18}, {"member": "3 N in place of 3 C beside it", "note": "At mid-gap HSE06 has the charge +1 when bare, and −1 with the passivant. Bare: In HSE06's charge +2, +1 and 0 a neighbouring C has moved into the vacant site and left its own, which makes another defect. So a level between such a charge and another joins two different defects. Bare: In charge 0 the atoms ended in different forms in HSE06 and r²SCAN, so part of their difference is one of structure.", "HSE06": -8.83, "HISS": -9.58, "r²SCAN": -9.38}, {"member": "4 N in place of 4 C beside it", "note": "At mid-gap HSE06 has the charge +1 when bare, and 0 with the passivant. Bare: In HSE06's charge +2, +1 and 0 a neighbouring C has moved into the vacant site and left its own, which makes another defect. So a level between such a charge and another joins two different defects. Bare: In charge 0 the atoms ended in different forms in HSE06 and r²SCAN, so part of their difference is one of structure.", "HSE06": -12.13, "HISS": -13.05, "r²SCAN": -12.57}], "agreement": {"margin": 0.05, "all methods": {"on_each_member's_sign": {"agree": 4, "disagree": 0}, "on_each_pair's_order": {"agree": 6, "disagree": 0}}, "HISS against HSE06": {"on_each_member's_sign": {"agree": 4, "disagree": 0}, "on_each_pair's_order": {"agree": 6, "disagree": 0}, "mean_difference": -0.672, "mean_absolute_difference_as_percent_of_the_mean_size": 9.3, "mean_absolute_difference_in_changes_between_members_as_percent_of_their_mean_size": 5.1}, "r²SCAN against HSE06": {"on_each_member's_sign": {"agree": 4, "disagree": 0}, "on_each_pair's_order": {"agree": 6, "disagree": 0}, "mean_difference": -0.535, "mean_absolute_difference_as_percent_of_the_mean_size": 7.4, "mean_absolute_difference_in_changes_between_members_as_percent_of_their_mean_size": 1.4}}}, {"quantity": "the level 0/−1 with the passivant, in eV over the valence edge of 4H-SiC", "methods_and_checks": ["Plane-wave PAW DFT, with waves that fade out about a cutoff of 510 eV and end at 561, the one k-point (¼, ¼, ¼) and 0.01 eV of Gaussian smearing. The meta-GGA r²SCAN and the screened hybrid HSE06 each relaxed all the atoms, at a fixed lattice. The learned potential PET-MAD proposed the forms. Each defect is in its lowest held charge, and a group such as OH is whole unless a note says otherwise. A layer's band edges are calculated apart, in the same functional on a k-mesh, and lined up by the potential at its inner atoms. They are the bulk material's, and lack a thin layer's confinement, though a monolayer's are those of the lone sheet. A crystal's have r²SCAN's shift from spin–orbit coupling, which nothing else has, and a glass's lie in the tails of its bands. Against 10 measured activation energies of H₂'s reaction with dangling bonds and of the H's loss, with zero-point terms, HSE06 was 0.35 eV off on average (16% of their size). That missed our marks, but beat predicting no change between like cases. The others' mean misses were: HISS 0.36 eV (17%), r²SCAN 0.39 eV (18%). At the Si and Ge of a channel, its barriers counted from H₂ in the gas were on average 0.33 eV too low (21%), and its energies to free an H atom 0.48 eV too high (18%). Some of the measured barriers count from H₂ dissolved in the oxide, which could move that first error by 0.1 eV (6%) either way. Those are all in Si, SiGe, SiC or SiO₂, and no other material's, passivant's or step's energy was checked. r²SCAN's anharmonic X–H stretches were on average 2.6% from 12 measured ones, some of them on free surfaces. That failed our check, as it did no better between like cases than predicting no change. Against 10 measured levels of dangling bonds at Si and SiC under SiO₂, HSE06 was 0.58 eV off on average (28% of the gap). That failed our check, as it did no better between like cases than predicting no change. On Si its +1/0 levels were on average 0.31 eV too low (28%), and its 0/−1 levels 0.13 eV too high (12%). On SiC those of a C adatom over a second-layer C, which may not be the measured centre, were 2.01 eV too high (62%). On the hollow site, which was tried afterwards, its +1/0 level was 0.43 eV too low (13%), and its 0/−1 level 0.92 eV too high (28%). Against 46 measured levels of main-group defects in bulk crystals, placed in the middle of such stacks' channels, HSE06 gave a value for 43, and was 0.13 eV off on average (7% of the gap). That missed our marks, but beat predicting no change between like cases. Against 24 measured levels of transition metals placed likewise, HSE06 was 0.18 eV off on average (13% of the gap). That passed our check. Against 9 measured levels in insulators, which are less surely assigned, HSE06 gave a value for 7, and was 0.54 eV off on average (8% of the insulator's calculated gap), mostly too low. That missed our marks, but beat predicting no change between like cases. Against 36 measured valence offsets at insulators, HSE06 was 0.73 eV off on average (36% of their size), mostly too low. That missed our marks, but beat predicting no change between like cases. HSE06's isotropic hyperfine couplings were a median of 22% from 9 measured ones. That missed our marks, but beat predicting no change between like cases. For SiO₂ on the polar faces of 4H-SiC, the HSE06 barrier for holes from 4H-SiC into amorphous SiO₂, at its (0001) face, is 0.64 eV (23%) under the median of 4 laboratories' measurements, which span 1.1 eV. For SiO₂ on the polar faces of 4H-SiC, the HSE06 barrier for electrons from the valence edge of 4H-SiC into amorphous SiO₂, at its (0001) face, is 0.72 eV (12%) under one laboratory's measurement."], "members": [{"member": "N in place of C beside it", "note": "Bare: In HSE06's charge +2, +1 and 0 a neighbouring C has moved into the vacant site and left its own, which makes another defect. So a level between such a charge and another joins two different defects. Bare: In charge 0 the atoms ended in different forms in HSE06 and r²SCAN, so part of their difference is one of structure. With the passivant: In HSE06's charge +3, +2 and +1 a neighbouring C has moved into the vacant site and left its own, which makes another defect. So a level between such a charge and another joins two different defects. With the passivant: In HSE06 these atoms have left their sites in the clean stack, by up to 3.1 Å: in charge +2 and +1, C161. The energies and levels of such a charge include that rearrangement. With the passivant: In HSE06's charge +3, +2 and +1 the defect's rebonding has left Si174 short of a bond, about 3 Å away and 0.5 Å into the 4H-SiC from interface 1, the Si face, (0001), of 4H-SiC under SiO₂. In HSE06's charge +2 and +1 the defect's rebonding has left Si177 short of a bond, about 3 Å away and 0.6 Å into the 4H-SiC from interface 1, the Si face, (0001), of 4H-SiC under SiO₂. A carrier on such an atom counts as staying at the defect, but the place given and the model of the images don't follow it there. ", "HSE06": 1.36, "HISS": 1.83, "TASK": 0.97, "r²SCAN": 0.95}, {"member": "2 N in place of 2 C beside it", "note": "Bare: In HSE06's charge +2, +1 and 0 a neighbouring C has moved into the vacant site and left its own, which makes another defect. So a level between such a charge and another joins two different defects. Bare: In charge 0 the atoms ended in different forms in HSE06 and r²SCAN, so part of their difference is one of structure.", "HSE06": 1.41, "HISS": 1.87, "TASK": 1.01, "r²SCAN": 1.01}, {"member": "3 N in place of 3 C beside it", "note": "Bare: In HSE06's charge +2, +1 and 0 a neighbouring C has moved into the vacant site and left its own, which makes another defect. So a level between such a charge and another joins two different defects. Bare: In charge 0 the atoms ended in different forms in HSE06 and r²SCAN, so part of their difference is one of structure.", "HSE06": 1.45, "HISS": 1.9, "TASK": 1.05, "r²SCAN": 1.05}], "agreement": {"margin": 0.05, "HISS against HSE06": {"on_each_member's_sign": {"agree": 3, "disagree": 0}, "on_each_pair's_order": {"agree": 1, "disagree": 0, "too_close_to_tell": 2}, "mean_difference": 0.46, "mean_absolute_difference_as_percent_of_the_mean_size": 32.7, "mean_absolute_difference_in_changes_between_members_as_percent_of_their_mean_size": 22.2}, "TASK against HSE06": {"on_each_member's_sign": {"agree": 3, "disagree": 0}, "on_each_pair's_order": {"agree": 1, "disagree": 0, "too_close_to_tell": 2}, "mean_difference": -0.397, "mean_absolute_difference_as_percent_of_the_mean_size": 28.2, "mean_absolute_difference_in_changes_between_members_as_percent_of_their_mean_size": 11.1}, "r²SCAN against HSE06": {"on_each_member's_sign": {"agree": 3, "disagree": 0}, "on_each_pair's_order": {"agree": 1, "disagree": 0, "too_close_to_tell": 2}, "mean_difference": -0.403, "mean_absolute_difference_as_percent_of_the_mean_size": 28.7, "mean_absolute_difference_in_changes_between_members_as_percent_of_their_mean_size": 11.1}}}, {"quantity": "the level −1/−2 with the passivant, in eV over the valence edge of 4H-SiC", "methods_and_checks": ["Plane-wave PAW DFT, with waves that fade out about a cutoff of 510 eV and end at 561, the one k-point (¼, ¼, ¼) and 0.01 eV of Gaussian smearing. The meta-GGA r²SCAN and the screened hybrid HSE06 each relaxed all the atoms, at a fixed lattice. The learned potential PET-MAD proposed the forms. Each defect is in its lowest held charge, and a group such as OH is whole unless a note says otherwise. A layer's band edges are calculated apart, in the same functional on a k-mesh, and lined up by the potential at its inner atoms. They are the bulk material's, and lack a thin layer's confinement, though a monolayer's are those of the lone sheet. A crystal's have r²SCAN's shift from spin–orbit coupling, which nothing else has, and a glass's lie in the tails of its bands. Against 10 measured activation energies of H₂'s reaction with dangling bonds and of the H's loss, with zero-point terms, HSE06 was 0.35 eV off on average (16% of their size). That missed our marks, but beat predicting no change between like cases. The others' mean misses were: HISS 0.36 eV (17%), r²SCAN 0.39 eV (18%). At the Si and Ge of a channel, its barriers counted from H₂ in the gas were on average 0.33 eV too low (21%), and its energies to free an H atom 0.48 eV too high (18%). Some of the measured barriers count from H₂ dissolved in the oxide, which could move that first error by 0.1 eV (6%) either way. Those are all in Si, SiGe, SiC or SiO₂, and no other material's, passivant's or step's energy was checked. r²SCAN's anharmonic X–H stretches were on average 2.6% from 12 measured ones, some of them on free surfaces. That failed our check, as it did no better between like cases than predicting no change. Against 10 measured levels of dangling bonds at Si and SiC under SiO₂, HSE06 was 0.58 eV off on average (28% of the gap). That failed our check, as it did no better between like cases than predicting no change. On Si its +1/0 levels were on average 0.31 eV too low (28%), and its 0/−1 levels 0.13 eV too high (12%). On SiC those of a C adatom over a second-layer C, which may not be the measured centre, were 2.01 eV too high (62%). On the hollow site, which was tried afterwards, its +1/0 level was 0.43 eV too low (13%), and its 0/−1 level 0.92 eV too high (28%). Against 46 measured levels of main-group defects in bulk crystals, placed in the middle of such stacks' channels, HSE06 gave a value for 43, and was 0.13 eV off on average (7% of the gap). That missed our marks, but beat predicting no change between like cases. Against 24 measured levels of transition metals placed likewise, HSE06 was 0.18 eV off on average (13% of the gap). That passed our check. Against 9 measured levels in insulators, which are less surely assigned, HSE06 gave a value for 7, and was 0.54 eV off on average (8% of the insulator's calculated gap), mostly too low. That missed our marks, but beat predicting no change between like cases. Against 36 measured valence offsets at insulators, HSE06 was 0.73 eV off on average (36% of their size), mostly too low. That missed our marks, but beat predicting no change between like cases. HSE06's isotropic hyperfine couplings were a median of 22% from 9 measured ones. That missed our marks, but beat predicting no change between like cases. For SiO₂ on the polar faces of 4H-SiC, the HSE06 barrier for holes from 4H-SiC into amorphous SiO₂, at its (0001) face, is 0.64 eV (23%) under the median of 4 laboratories' measurements, which span 1.1 eV. For SiO₂ on the polar faces of 4H-SiC, the HSE06 barrier for electrons from the valence edge of 4H-SiC into amorphous SiO₂, at its (0001) face, is 0.72 eV (12%) under one laboratory's measurement."], "members": [{"member": "N in place of C beside it", "note": "Bare: In HSE06's charge +2, +1 and 0 a neighbouring C has moved into the vacant site and left its own, which makes another defect. So a level between such a charge and another joins two different defects. Bare: In charge 0 the atoms ended in different forms in HSE06 and r²SCAN, so part of their difference is one of structure. With the passivant: In HSE06's charge +3, +2 and +1 a neighbouring C has moved into the vacant site and left its own, which makes another defect. So a level between such a charge and another joins two different defects. With the passivant: In HSE06 these atoms have left their sites in the clean stack, by up to 3.1 Å: in charge +2 and +1, C161. The energies and levels of such a charge include that rearrangement. With the passivant: In HSE06's charge +3, +2 and +1 the defect's rebonding has left Si174 short of a bond, about 3 Å away and 0.5 Å into the 4H-SiC from interface 1, the Si face, (0001), of 4H-SiC under SiO₂. In HSE06's charge +2 and +1 the defect's rebonding has left Si177 short of a bond, about 3 Å away and 0.6 Å into the 4H-SiC from interface 1, the Si face, (0001), of 4H-SiC under SiO₂. A carrier on such an atom counts as staying at the defect, but the place given and the model of the images don't follow it there. ", "HSE06": 2.12, "HISS": 2.58, "TASK": 1.74, "r²SCAN": 1.75}, {"member": "2 N in place of 2 C beside it", "note": "Bare: In HSE06's charge +2, +1 and 0 a neighbouring C has moved into the vacant site and left its own, which makes another defect. So a level between such a charge and another joins two different defects. Bare: In charge 0 the atoms ended in different forms in HSE06 and r²SCAN, so part of their difference is one of structure.", "HSE06": 2.2, "HISS": 2.65, "TASK": 1.83, "r²SCAN": 1.84}], "agreement": {"margin": 0.05, "HISS against HSE06": {"on_each_member's_sign": {"agree": 2, "disagree": 0}, "on_each_pair's_order": {"agree": 1, "disagree": 0}, "mean_difference": 0.455, "mean_absolute_difference_as_percent_of_the_mean_size": 21.1, "mean_absolute_difference_in_changes_between_members_as_percent_of_their_mean_size": 12.5}, "TASK against HSE06": {"on_each_member's_sign": {"agree": 2, "disagree": 0}, "on_each_pair's_order": {"agree": 1, "disagree": 0}, "mean_difference": -0.375, "mean_absolute_difference_as_percent_of_the_mean_size": 17.4, "mean_absolute_difference_in_changes_between_members_as_percent_of_their_mean_size": 12.5}, "r²SCAN against HSE06": {"on_each_member's_sign": {"agree": 2, "disagree": 0}, "on_each_pair's_order": {"agree": 1, "disagree": 0}, "mean_difference": -0.365, "mean_absolute_difference_as_percent_of_the_mean_size": 16.9, "mean_absolute_difference_in_changes_between_members_as_percent_of_their_mean_size": 12.5}}}]}